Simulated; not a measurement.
{"formula": "BaPd4O8", "space_group": "R-3m", "property": "magnetic ground state among collinear orders", "method": {"name": "r²SCAN", "program": "dft", "known_error": "On insulators without a U in our tests, it told rightly whether a magnet has a net moment or is an antiferromagnet in 124 of 135, missed measured ordered moments by 0.4 μB on average, and gave an order to 9 of 22 that really have none. Its competing phases and elements may have used any of our builds. Put on one zero, their energies agreed within 0.13 meV per atom in nine of ten, but about one magnetic run in fifty ended in another state."}, "notes": ["The moments are spins alone, and a site's is that within a sphere whose radius is about 0.4 of its atom's shortest bond.", "A label such as Pd1 counts that element's sites, in the structure's order."], "caution": "Some of these results are doubtful; see the notes after them.", "values": {"magnetic_order": "antiferromagnetic", "kind_of_order_is_decided_in_this_method": true, "net_moment_μB_per_formula_unit": 0.0, "site_moments_μB": {"Pd1": [1.24, -1.24], "O2": [0.11, -0.11]}, "list_of_orders": [{"order": "the ground state's order (spins opposed in 2/3 of the Pd1–Pd1 pairs at 6.20 Å and 1/3 at 7.30 Å)", "energy_meV_per_magnetic_atom": -11.4}, {"order": "spins opposed in 2/3 of the Pd1–Pd1 pairs at 6.20 Å and 2/3 at 7.30 Å", "energy_meV_per_magnetic_atom": -6.9}, {"order": "spins opposed in none of the Pd1–Pd1 pairs at 6.20 Å and all at 7.30 Å", "energy_meV_per_magnetic_atom": -5.2}, {"order": "parallel spins", "energy_meV_per_magnetic_atom": 0}]}, "structure": {"cell": {"a": 6.203, "c": 19.089}, "sites": [["Ba", "3a", 0, 0, 0], ["Pd", "3b", 0, 0, 0.5], ["Pd", "9d", 0.5, 0, 0.5], ["O", "6c", 0, 0, 0.2181], ["O", "18h", 0.1544, 0.8456, 0.1121]], "relaxed_in": "r²SCAN", "starting_structure": "a calculated one from the Alexandria database"}, "ground_state": {"method": "r²SCAN", "program": "dft", "energy_above_hull_meV_per_atom": 83}, "notes_on_the_results": {"notes": ["By their coarse meshes of k-points, the list's energies can be several meV off.", "Spins are opposed in 2/3 of the Pd1–Pd1 pairs at 6.20 Å and in 1/3 at 7.30 Å. The spins form alternating (101) layers, 5.2 Å apart. With its spins parallel, the net moment is 2.00 μB per formula unit, which counts the spin outside the spheres too.", "This is the lowest state found from 14 collinear starts. The list's distances and energies, per magnetic atom, are from rougher runs with fewer k-points, on the structure relaxed from parallel spins. With the full k-points, and relaxed only where that promised a gain, this state lies 11.6 meV per magnetic atom below parallel spins. Relaxing this order promised next to no gain, so its structure is the one to which the parallel start relaxed. The list leaves out the state without moments, which lies at +554. The atoms that count as magnetic here are 1/4 of the Pd.", "Without a U, the gap in r²SCAN of a compound with moments on an open d shell can be several times too narrow."]}}